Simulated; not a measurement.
{"formula": "C16H23N3O6", "space_group": "P1", "property": "spin–orbit splittings at the band edges", "method": {"name": "r²SCAN with spin–orbit coupling", "program": "dft", "known_error": "In our tests on 11 semiconductors with no atom heavier than tellurium, r²SCAN's split-off energies were typically 5% under the measured ones (in Carrier and Wei, arXiv:cond-mat/0403409), while its gaps are usually too narrow, and its spin splittings have had only one test against measurement (Sakano et al., arXiv:1205.3005)."}, "notes": ["The bands, and so the gap, were made self-consistent with spin–orbit coupling, with no atom moved.", "Coordinates of k are in the reciprocal axes of the conventional cell.", "The remaining notes are on the crystal's structure and ground state.", "In a crystal of molecules, the gap in r²SCAN+rVV10 was typically 35 to 45% narrower than by G₀W₀ in our tests."], "structure": {"cell": {"a": 5.256, "b": 5.589, "c": 14.415, "alpha": 80.32, "beta": 84.22, "gamma": 74.77}, "sites": [["C", "1a", 0, 0, 0], ["C", "1a", 0.0133, 0.089, 0.3226], ["C", "1a", 0.1217, 0.5935, 0.8989], ["C", "1a", 0.1331, 0.7799, 0.4635], ["C", "1a", 0.1833, 0.2249, 0.2527], ["C", "1a", 0.2211, 0.7993, 0.0199], ["C", "1a", 0.281, 0.5962, 0.9704], ["C", "1a", 0.2773, 0.2352, 0.5849], ["C", "1a", 0.3116, 0.4884, 0.6002], ["C", "1a", 0.5497, 0.4418, 0.6595], ["C", "1a", 0.5909, 0.6177, 0.1133], ["C", "1a", 0.7148, 0.7933, 0.8105], ["C", "1a", 0.8013, 0.2738, 0.3724], ["C", "1a", 0.8419, 0.994, 0.9304], ["C", "1a", 0.8955, 0.7925, 0.8789], ["C", "1a", 0.899, 0.9229, 0.2739], ["H", "1a", 0.0578, 0.7781, 0.2468], ["H", "1a", 0.0214, 0.1464, 0.6832], ["H", "1a", 0.0618, 0.3538, 0.1992], ["H", "1a", 0.051, 0.4171, 0.8068], ["H", "1a", 0.1197, 0.2661, 0.537], ["H", "1a", 0.1339, 0.5829, 0.6392], ["H", "1a", 0.2774, 0.3317, 0.2892], ["H", "1a", 0.3346, 0.0914, 0.2171], ["H", "1a", 0.4506, 0.4399, 0.9848], ["H", "1a", 0.4134, 0.8024, 0.6925], ["H", "1a", 0.4613, 0.1266, 0.5545], ["H", "1a", 0.5235, 0.6894, 0.4928], ["H", "1a", 0.532, 0.4425, 0.1373], ["H", "1a", 0.542, 0.9522, 0.8019], ["H", "1a", 0.6749, 0.6699, 0.1706], ["H", "1a", 0.6758, 0.1785, 0.4214], ["H", "1a", 0.6704, 0.1469, 0.9129], ["H", "1a", 0.6779, 0.4051, 0.32], ["H", "1a", 0.7374, 0.595, 0.0539], ["H", "1a", 0.7621, 0.8373, 0.3213], ["H", "1a", 0.7933, 0.0372, 0.2137], ["H", "1a", 0.8895, 0.3827, 0.4101], ["H", "1a", 0.9631, 0.1577, 0.0384], ["O", "1a", 0.1899, 0.3978, 0.8511], ["O", "1a", 0.2072, 0.9335, 0.3893], ["O", "1a", 0.2161, 0.0986, 0.6729], ["O", "1a", 0.3677, 0.8188, 0.089], ["O", "1a", 0.7124, 0.2365, 0.6675], ["O", "1a", 0.9084, 0.7567, 0.4845], ["N", "1a", 0.3461, 0.6506, 0.5125], ["N", "1a", 0.5589, 0.6349, 0.7017], ["N", "1a", 0.7521, 0.6111, 0.7619]], "relaxed_in": "r²SCAN+rVV10", "starting_structure": "a measured one from the Crystallography Open Database"}, "values": {"r²SCAN_gap_without_the_coupling_eV": 2.85, "r²SCAN_gap_with_the_coupling_eV": 2.85, "valence_top_at": "zone-boundary point k = (0.5, 0, 0.5)", "conduction_bottom_at": "zone-boundary point k = (0.5, 0, 0)", "valence_spin_splitting_meV": 0, "valence_spin_splitting_coefficient_α_eV_Å": "under 0.05", "conduction_spin_splitting_meV": 0, "conduction_spin_splitting_coefficient_α_eV_Å": "under 0.05"}, "ground_state": {"method": "r²SCAN+rVV10", "program": "dft", "energy_above_hull_meV_per_atom": 189, "magnetic_order": "none"}, "notes_on_the_results": {"notes": ["Without the coupling, neither edge is a threefold level that lies clear of the other bands, so no split-off energy is given.", "Spins at the valence edge: the band's two branches lie within 1 meV of each other. Near the zone-boundary point k = (0.5, 0, 0.5) they have no splitting that is linear in k, or one with a coefficient under 0.05 eV Å.", "Spins at the conduction edge: the band's two branches lie within 1 meV of each other. Near the zone-boundary point k = (0.5, 0, 0) they have no splitting that is linear in k, or one with a coefficient under 0.05 eV Å.", "The remaining notes are on the crystal's structure and ground state.", "Its volume ends 5% smaller than in the measured structure from which it began. The calculation leaves out thermal and zero-point expansion."]}, "run_times": {"this_property": ["r²SCAN single point, 2 runs (48 atoms): 10 s (32 k-points) and 23 s (112 k-points) on 16 vCPUs (AMD EPYC).", "r²SCAN single point with band energies, 2 runs (48 atoms, 32 k-points): 16 s (bands at 31 k-points) and 24 s (bands at 104 k-points) on 16 vCPUs (AMD EPYC).", "r²SCAN+SOC single point with band energies (48 atoms, 32 k-points, with a search for the band edges over many further k-points): 1.9 min on 16 vCPUs (AMD EPYC).", "Together these used 50 vCPU-minutes."]}}